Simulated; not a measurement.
{"formula": "Co2Be", "space_group": "I4/mmm", "property": "band gap", "method": {"name": "HSE06, without phonons or spin–orbit coupling", "program": "dft", "known_error": "In our tests HSE06 closed several narrow gaps, of up to 0.3 eV, and an optical one of 0.75 eV. A zero can also be false where the real crystal has a lower symmetry."}, "notes": ["The remaining notes are on the crystal's structure and ground state.", "r²SCAN puts the magnetic metals Cr, Fe and Co too low in energy beside many of their compounds, so one that has been made can seem unstable, most of all where that element is among its competing phases.", "r²SCAN can give a metal moments that are too large, or that the real one lacks, and can choose the wrong order."], "values": {"band_gap_eV": 0.0}, "structure": {"cell": {"a": 2.565, "c": 8.561}, "sites": [["Co", "4e", 0, 0, 0.3398], ["Be", "2a", 0, 0, 0]], "relaxed_in": "r²SCAN", "starting_structure": "a calculated one from the Alexandria database"}, "ground_state": {"method": "r²SCAN", "program": "dft", "energy_above_hull_meV_per_atom": 12, "band_gap_eV": 0.0, "magnetic_order": "ferromagnetic"}, "notes_on_the_results": {"notes": ["Neither spin has a gap at the Fermi level in HSE06."]}, "run_times": {"this_property": ["HSE06 single point with band energies (3 atoms, 512 k-points, bands at 6 k-points, spin-polarised): 11 s on 16 vCPUs (Intel Xeon).", "HSE06 single point (3 atoms, 512 k-points, spin-polarised): 10 s on 16 vCPUs (Intel Xeon).", "Together these used 5.6 vCPU-minutes."]}}